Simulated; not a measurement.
{"formula": "Co3Ni4Pd", "space_group": "C2/m", "property": "magnetic ground state among collinear orders", "method": {"name": "r²SCAN", "program": "dft", "known_error": "On metals of V to Ni other than oxides and halides in our tests, it told rightly whether a magnet has a net moment or is an antiferromagnet in 82 of 96, made strong magnets' net moments 14% too large on average, and gave moments to 13 of 22 that have no magnetic order. Its competing phases and elements may have used any of our builds. Put on one zero, their energies agreed within 0.13 meV per atom in nine of ten, but about one magnetic run in fifty ended in another state."}, "notes": ["The moments are spins alone, and a site's is that within a sphere whose radius is about 0.4 of its atom's shortest bond.", "A label such as Co1 counts that element's sites, in the structure's order.", "Moments that are too large can reverse the polarisation's sign, as they do in iron.", "r²SCAN puts the magnetic metals Cr, Fe and Co too low in energy beside many of their compounds, so one that has been made can seem unstable, most of all where that element is among its competing phases.", "In our tests r²SCAN made most magnetic metals' net moments too large, a few by over half. A weak moment can be several times too large, and even a large one may not be real."], "caution": "Some of these results are doubtful; see the notes after them.", "structure": {"cell": {"a": 8.023, "b": 3.58, "c": 6.926, "beta": 115.36}, "sites": [["Co", "2a", 0, 0, 0], ["Co", "4i", 0.497, 0, 0.7635], ["Ni", "4i", 0.2481, 0, 0.3646], ["Ni", "4i", 0.2514, 0, 0.8822], ["Pd", "2c", 0, 0, 0.5]], "relaxed_in": "r²SCAN", "starting_structure": "a calculated one from the Alexandria database"}, "values": {"magnetic_order": "ferromagnetic", "kind_of_order_is_decided_in_this_method": true, "net_moment_μB_per_formula_unit": 8.93, "magnetisation_T": 1.16, "site_moments_μB": {"Co1": 2.05, "Co2": 2.05, "Ni1": 0.8, "Ni2": 0.8, "Pd": 0.28}, "spin_polarisation_at_fermi_level_percent": -69, "list_of_orders": [{"order": "parallel spins", "energy_meV_per_magnetic_atom": 0}, {"order": "spins opposed in none of the Co2–Ni2 pairs at 2.42 Å, none of the Co1–Co2 pairs at 2.42 Å, none of the Ni2–Ni2 pairs at 2.43 Å and all of the Ni1–Ni1 pairs at 2.58 Å", "energy_meV_per_magnetic_atom": 43}, {"order": "spins opposed in none of the Co2–Ni2 pairs at 2.42 Å, none of the Co1–Co2 pairs at 2.42 Å, all of the Ni2–Ni2 pairs at 2.43 Å and none of the Ni1–Ni1 pairs at 2.58 Å (0.5 μB on Ni)", "energy_meV_per_magnetic_atom": 100}, {"order": "spins opposed in all of the Co2–Ni2 pairs at 2.42 Å, half of the Co1–Co2 pairs at 2.42 Å and half of the Ni2–Ni2 pairs at 2.43 Å (0.2 μB on only half of the Ni)", "energy_meV_per_magnetic_atom": 167}]}, "ground_state": {"method": "r²SCAN", "program": "dft", "energy_above_hull_meV_per_atom": 47}, "notes_on_the_results": {"notes": ["By their coarse meshes of k-points, the list's energies can be several meV off.", "The polarisation is averaged over about 0.1 eV, and is negative since it favours the minority spin.", "This is the lowest state found from 37 collinear starts. The list's distances and energies, per Co or Ni atom, are from rougher runs with fewer k-points, on the structure relaxed from parallel spins. With the two compared states relaxed and with the full k-points, the best other state lies 37 meV per Co or Ni atom higher. The list leaves out further states, from +104 up."]}}